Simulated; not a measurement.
{"material": "amorphous Ga₂O₃", "defect": "interstitial Cl", "method": "These results are calculated by density functional theory, in the hybrid HSE06 unless a key names another functional. The film is modelled by 6 periodic cells, with no surface, which were chosen from 8 for a low energy and a wide gap. First the learned potential PET-MAD-S 1.6 quenched them from the melt at about 50 K/ps, with springs to keep hot anions from pairing. r²SCAN then aged each by keeping whichever of over 100 local disturbances lowered it, and r²SCAN+rVV10 relaxed it to zero stress. Plain r²SCAN then relaxed its atoms once more. Each site is a random hollow of a cell. The film only relaxes about the defect, and isn't melted or annealed with it, so an impurity that was there during growth may be bonded otherwise. The search can move the defect by a bond or more, and to another place at each charge. Our plane-wave PAW DFT code relaxed each charge at fixed volume and spin, first in r²SCAN (500 eV) from distorted starts and from the neighbouring charges' structures, and then in HSE06 (450 eV) from the best of those, at the k-point (¼, ¼, ¼), with Γ too for the band edges. Spin–orbit coupling and zero-point motion are left out. Charged cells have Kumagai and Oba's correction, and vertical levels that of Gake et al., both in our own code, with the film's dielectric constants from perturbation theory in r²SCAN, at Γ in one to three of its cells.", "known_error": "In our tests, mostly on vacancies, H and main-group guests in oxides and nitrides, a site's thermodynamic level in HSE06 moved by 0.05 eV in VASP at the same structures (root mean square), by 0.2 in a cell four times as large, and by 0.2 with 60% more starts, which moved a mean of six sites by 0.1. Most hardly moved, and a few by 1 eV or more. Those starts moved HSE06's vertical levels by 0.4 eV, and formation energies in both HSE06 and r²SCAN by 0.2, apart from two sites in Si₃N₄. Where we compared them, HSE06's gaps of such cells lay from about 1.5 eV under measured ones (SiO₂ and AlN) to about 1 over (Nb₂O₅), so whether a level near an edge is in a real film's gap isn't settled.", "check_against_measurements": "In HSE06, eleven vertical levels in amorphous oxides were 0.9 eV from measured absorption, photoemission and detrapping energies (root mean square), which misses our bar of 0.6, though an absorption also has the attraction that these leave out. The error in a change was 1.2 eV, against 2.1 for predicting none. HSE06's thermodynamic levels in two silicate glasses failed against redox potentials in melts: under 80% of pairs were in order, and changes were worse than predicting none. A melt compensates each charge and these cells don't, and the errors follow the defect's charge, by about 1 eV for each unit.", "definitions": "A level is the Fermi level at which two relaxed charges are equal in energy, whatever barrier lies between them. A vertical level keeps the atoms of its first charge, and has no attraction between electron and hole. Each method's edges are its own highest filled and lowest empty levels of the same cell with nothing added. They can be tail states, and they and the film's own traps can lie on the miscoordinated atoms that a fast quench leaves. U is the level at which a charge gains an electron less that at which it loses one. It is given only at sites where every carrier is on or beside the defect, so its mean needn't be the difference of the mean levels. A carrier counts as spread if under about half of it lies in a sphere of 15 atoms' volume. So small a cell can't hold a shallow, hydrogen-like state. A state with no unpaired electron is spin-restricted. Each method has its own state of each charge, which is the lowest that it found, except that one with a spread carrier has to be 0.7 eV lower to count, and one with a carrier trapped elsewhere 0.5 eV. Charges that weren't tried can be lower, as the film itself can trap further carriers. A bond is any contact within 0.45 Å of the covalent radii's sum that no third atom bridges at over 80°. Formation energies have the Fermi level at the method's own valence edge, and exchange atoms with Cl₂ molecules. They leave out what the glass itself gained, where undoing the defect shows a gain.", "charges_tried": ["+1", "0", "−1"], "sites": 6, "levels": [{"charges": "+1/0", "above_valence_edge_in_hse06_ev": {"mean": 2.02, "standard_deviation": 0.32, "sites": 6}, "below_conduction_edge_in_hse06_ev": {"mean": 1.73, "standard_deviation": 0.32, "sites": 6}, "above_valence_edge_by_site_in_hse06_ev": [2.07, 1.45, 2.32, 2.34, 1.97, 1.99], "above_valence_edge_in_r2scan_ev": {"mean": 0.97, "standard_deviation": 0.31, "sites": 6}}, {"charges": "0/−1", "above_valence_edge_in_hse06_ev": {"mean": 1.27, "standard_deviation": 0.26, "sites": 6}, "below_conduction_edge_in_hse06_ev": {"mean": 2.48, "standard_deviation": 0.26, "sites": 6}, "above_valence_edge_by_site_in_hse06_ev": [1.41, 0.73, 1.31, 1.4, 1.4, 1.36], "above_valence_edge_in_r2scan_ev": {"mean": 0.5, "standard_deviation": 0.28, "sites": 6}}, {"charges": "+1/−1", "above_valence_edge_in_hse06_ev": {"mean": 1.64, "standard_deviation": 0.28, "sites": 6}, "below_conduction_edge_in_hse06_ev": {"mean": 2.1, "standard_deviation": 0.28, "sites": 6}, "above_valence_edge_by_site_in_hse06_ev": [1.74, 1.09, 1.81, 1.87, 1.68, 1.68], "above_valence_edge_in_r2scan_ev": {"mean": 0.74, "standard_deviation": 0.28, "sites": 6}}], "vertical_levels": [{"from_charge": "0", "to_charge": "+1", "above_valence_edge_in_hse06_ev": {"mean": -0.35, "sites": 1}, "below_conduction_edge_in_hse06_ev": {"mean": 4.22, "sites": 1}, "above_valence_edge_by_site_in_hse06_ev": [-0.35, null, null, null, null, null], "notes_on_hse06": ["At 1 of the 6 sites it lies within the valence band.", "At 5 of the 6 sites there is no value, as a carrier lay away from the defect, the orbital nearest the gap wasn't the defect's, the changed state wasn't found on it, or a calculation failed. The mean leaves such sites out."]}, {"from_charge": "0", "to_charge": "−1", "above_valence_edge_in_hse06_ev": {"mean": 3.21, "standard_deviation": 0.39, "sites": 6}, "below_conduction_edge_in_hse06_ev": {"mean": 0.54, "standard_deviation": 0.39, "sites": 6}, "above_valence_edge_by_site_in_hse06_ev": [3.27, 2.44, 3.53, 3.45, 3.22, 3.35]}, {"from_charge": "−1", "to_charge": "0", "above_valence_edge_in_hse06_ev": {"mean": 0.14, "sites": 1}, "below_conduction_edge_in_hse06_ev": {"mean": 3.73, "sites": 1}, "above_valence_edge_by_site_in_hse06_ev": [0.14, null, null, null, null, null], "notes_on_hse06": ["At 5 of the 6 sites there is no value, as a carrier lay away from the defect, the orbital nearest the gap wasn't the defect's, the changed state wasn't found on it, or a calculation failed. The mean leaves such sites out."]}], "u_by_charge_in_hse06_ev": {"0": {"mean": -0.75, "standard_deviation": 0.18, "sites": 6}}, "states_in_hse06": [{"charge": "+1", "sites_by_where_its_carriers_lie": {"on or beside the defect": 6}, "sites_where_it_is_the_lowest_of_the_charges_tried_somewhere_in_the_gap": 6, "sites_by_unpaired_electrons": {"0": 6}, "sites_with_a_new_bond_between_anions": {"Cl–O": 6}, "bonds_of_the_added_Cl": {"O": {"mean_number": 1.2, "mean_length_angstrom": 1.74}, "Ga": {"mean_number": 0.3, "mean_length_angstrom": 2.48}}, "formation_energy_in_hse06_ev": {"mean": 0.12, "standard_deviation": 0.48, "sites": 6}, "formation_energy_in_r2scan_ev": {"mean": 0.71, "standard_deviation": 0.48, "sites": 6}}, {"charge": "0", "sites_by_where_its_carriers_lie": {"on or beside the defect": 6}, "sites_where_it_is_the_lowest_of_the_charges_tried_somewhere_in_the_gap": 0, "sites_by_unpaired_electrons": {"1": 6}, "sites_by_element_with_most_spin": {"O": 5, "Cl": 1}, "spin_on_the_added_Cl_where_the_state_has_unpaired_electrons": {"mean": 0.3, "standard_deviation": 0.15, "sites": 6}, "bonds_of_the_added_Cl": {"Ga": {"mean_number": 1.3, "mean_length_angstrom": 2.43}}, "formation_energy_in_hse06_ev": {"mean": 2.14, "standard_deviation": 0.36, "sites": 6}, "formation_energy_in_r2scan_ev": {"mean": 1.68, "standard_deviation": 0.35, "sites": 6}}, {"charge": "−1", "sites_where_it_is_the_lowest_of_the_charges_tried_somewhere_in_the_gap": 6, "sites_by_unpaired_electrons": {"0": 6}, "bonds_of_the_added_Cl": {"Ga": {"mean_number": 2.2, "mean_length_angstrom": 2.46}}, "formation_energy_in_hse06_ev": {"mean": 3.41, "standard_deviation": 0.4, "sites": 6}, "formation_energy_in_r2scan_ev": {"mean": 2.18, "standard_deviation": 0.38, "sites": 6}}], "film": {"cells": 6, "atoms_in_a_cell": {"Ga": 42, "O": 63}, "atoms_of_all_its_cells_by_number_of_bonds_in_r2scan": {"Ga": {"4": 111, "5": 120, "6": 21}, "O": {"2": 10, "3": 322, "4": 46}}, "density_in_r2scan_rvv10_g_per_cm3": 5.35, "static_dielectric_constant_in_r2scan": 11.3, "electronic_dielectric_constant_in_r2scan": 3.55, "gap_in_hse06_ev": 3.75, "gap_in_r2scan_ev": 2.55, "cells_found_to_trap_one_hole_stably_with_nothing_added_in_hse06": "6 of 6", "level_of_that_hole_above_valence_edge_in_hse06_ev": {"mean": 0.84, "standard_deviation": 0.19, "sites": 6}, "cells_found_to_trap_one_electron_stably_with_nothing_added_in_hse06": "0 of 6"}, "run_times": ["a batch of r²SCAN relaxations in our DFT code, 102 runs (105 to 106 atoms): 14 to 1,184 s each on 16 vCPUs (AMD EPYC, Intel Xeon).", "a batch of r²SCAN single points in our DFT code, 6 runs (105 atoms): 9 to 13 s each on 16 vCPUs (AMD EPYC).", "a batch of HSE06 relaxations in our DFT code, 31 runs (2 to 106 atoms): 10 to 700 s each on 16 vCPUs (AMD EPYC).", "a batch of HSE06 single points in our DFT code, 12 runs (105 to 106 atoms): 29 to 623 s each on 16 vCPUs (AMD EPYC)."]}